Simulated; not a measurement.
{"material": "amorphous SiO₂/largely crystalline HfO₂ with an oxide layer of 50% Lu and 50% Sc", "family": "dipole layers between amorphous silica and largely crystalline hafnia", "design": {"dopant": "Sc", "codopant": "Lu", "share": 50}, "added_cations_1e14_per_cm2": {"Lu": 3.63, "Sc": 3.63}, "method": "Learned potentials made this structure. NEP89 quenched the two films, and PET-MAD relaxed them, and then, with every mass set to 25 u, melted the middle of the stack at 5000 K, held it at 3200 K for 4.5 ps, cooled it to 1400 K in 9 ps and then to 100 K, and relaxed it. r²SCAN at 500 eV (PAW, Γ point, dipole correction) then relaxed it for up to 12 steps, towards 0.12 eV/Å. Atoms tagged 0 stayed where the potentials put them, and those tagged 2 moved as one body. The undoped stacks' and crystalline oxides' values were calculated beforehand in the DFT code, with the same PAW files. A threshold shift is the vacuum step of a blank, which is the same stack with a layer of HfO₂, less this stack's.", "check_against_measurements": "This method missed its check: for six elements, differences between mean shifts were 0.32 V off, where 0.25 was allowed and predicting no change gives 0.44. That supports a large change's direction, and not its size. The other quantities are unchecked. No measured shift was compared for Lu. Measured with Sc alone, in other stacks: −0.05 V for a whole film of its oxide, with fixed charge taken out (Adachi et al., ECS Transactions 11(4), 157, 2007).", "limits": "There is no silicon channel, gate metal or fixed charge, and the layer was put at the interface by hand. The potentials have no explicit long-range electrostatics. PET-MAD's energies favour large dipoles more than r²SCAN's do, so it probably exaggerates differences between layers. The slab's free faces can set its gap. The melt's height is fixed by an assumed volume for each oxide, which the added thickness mostly repeats.", "note": "This is one small glass. Its step scatters from glass to glass by 0.6 to 1.2 V, depending on the layer, so only the mean of many is a prediction. A state's shares are as the DFT code divides it among the atoms, and another division would give other shares.", "zero_of_the_shifts": "The blank only adds HfO₂ to HfO₂, which should shift nothing, yet its vacuum step lies 0.26 ± 0.05 V from that of the stack with no layer, for an unknown cause. So the zero of these shifts is unsure by about that much, and those from the blank were mostly more negative than the measured ones. This layer's mean shift is negative from the blank and positive from the stack with no layer, so the calculation doesn't show which way it moves a threshold.", "threshold_shift_of_all_cells_V": {"mean": -0.151, "standard_error": 0.079, "cells": 128, "mean_from_the_stack_with_no_layer": 0.113}, "r2SCAN": {"vacuum_step_hafnia_less_silica_eV": -1.113, "slab_gap_eV": 4.298, "highest_filled_state_shares": {"O": 0.93, "Si": 0.03, "Hf": 0.01, "Sc": 0.01, "Lu": 0.03}, "lowest_empty_state_shares": {"O": 0.47, "Si": 0.01, "Hf": 0.32, "Sc": 0.12, "Lu": 0.07}, "threshold_shift_V": 0.379, "largest_force_left_eV_per_angstrom": 0.087, "dopants": {"Lu": {"effective_coordination_number": 5.29, "oxygen_bond_angstrom": 2.207, "share_of_its_oxygens_on_Si": 0.55, "share_of_its_oxygens_on_Hf": 0.45}, "Sc": {"effective_coordination_number": 5.28, "oxygen_bond_angstrom": 2.096, "share_of_its_oxygens_on_Si": 0.52, "share_of_its_oxygens_on_Hf": 0.61}}, "Si_O_Si_bridges": 40, "oxygens_on_one_Si": 16, "O_O_bonds": 0}, "structure_from_the_learned_potentials": {"cell_angstrom": [10.5, 10.5, 29.0], "elements": "O O Si O O O O O O O Si O O O Si Si O O Si Si O O Si Si O O Si O Si Si O Si Si Si Si Si O Si Si O Si O Si O O O O O Si O O O O O O Si O O O O O O O Si O O Si O O O O O O Hf Hf Hf O O O Hf O O O O O Hf O O O Hf Hf Hf O O O Hf O O O O O Hf O O O O O O O Hf O O O O Hf O Hf O O Hf Hf O O O Hf O O O O O Hf O Hf Hf Hf Hf O Hf O O O Hf O Hf O Sc O O O O O Sc Lu O Lu O Sc Lu O O Sc O O Lu", "tags": "10100010110100101111011010000011100011111111101011110000100000100001011122112221211122111112122221211212212122121111121221112222222111121112222111111111111111111111", "positions_angstrom": [[8.282, 8.849, 10.093], [10.096, 2.97, 6.197], [1.337, 9.808, 11.386], [10.276, 7.886, 8.32], [8.275, 9.634, 7.676], [0.673, 5.413, 7.438], [8.376, 4.742, 10.512], [6.567, 9.819, 5.531], [1.344, 6.472, 9.909], [0.878, 0.697, 12.035], [7.968, 6.648, 6.546], [6.122, 2.253, 12.638], [10.433, 0.871, 7.741], [6.603, 4.826, 8.538], [7.232, 8.19, 11.151], [10.237, 1.318, 6.186], [4.551, 4.31, 13.471], [1.348, 0.551, 15.262], [2.814, 1.214, 15.157], [9.7, 8.169, 13.119], [8.426, 7.992, 5.69], [3.526, 2.244, 11.316], [5.976, 3.835, 12.76], [3.906, 7.888, 8.096], [4.181, 7.292, 12.183], [9.047, 0.356, 5.562], [1.273, 0.52, 8.572], [5.052, 3.951, 6.716], [8.095, 9.594, 6.064], [8.754, 8.41, 8.628], [5.96, 4.472, 11.253], [4.228, 8.482, 11.179], [3.142, 2.711, 9.816], [2.573, 0.771, 6.032], [4.541, 2.48, 7.167], [5.128, 10.182, 6.197], [3.036, 9.6, 11.6], [10.342, 1.866, 12.554], [7.358, 3.711, 15.315], [9.534, 9.29, 14.267], [6.882, 5.213, 10.14], [5.818, 9.146, 11.353], [1.77, 5.161, 10.767], [2.818, 4.302, 9.848], [2.311, 5.207, 12.301], [2.347, 10.496, 7.468], [7.031, 9.994, 16.587], [4.578, 6.407, 7.947], [9.583, 3.702, 10.248], [0.424, 4.312, 10.839], [6.701, 6.796, 10.534], [9.496, 2.36, 11.192], [7.896, 7.128, 8.115], [5.435, 1.147, 6.879], [3.135, 2.264, 6.371], [9.962, 4.317, 7.159], [9.352, 1.402, 13.725], [4.354, 2.448, 8.773], [2.32, 7.533, 7.857], [6.473, 6.124, 6.188], [8.878, 5.3, 6.435], [1.109, 0.936, 5.351], [4.092, 8.373, 9.6], [0.96, 6.769, 8.332], [9.624, 3.639, 8.606], [4.681, 8.892, 7.082], [5.628, 5.337, 7.339], [1.842, 1.883, 9.262], [3.78, 10.468, 5.273], [8.167, 8.069, 12.456], [0.824, 2.911, 13.35], [1.102, 9.924, 9.765], [5.714, 5.67, 21.717], [6.969, 2.168, 23.298], [8.521, 4.17, 18.32], [5.41, 2.216, 19.572], [8.437, 5.672, 21.903], [5.714, 2.168, 21.716], [5.677, 0.419, 23.673], [3.083, 7.278, 17.127], [5.675, 7.425, 23.672], [2.845, 2.834, 15.429], [4.145, 2.402, 18.018], [6.699, 0.75, 19.059], [0.422, 3.92, 23.664], [9.553, 7.42, 22.191], [10.106, 6.762, 13.795], [9.999, 7.378, 20.066], [6.735, 3.653, 19.034], [5.244, 9.527, 15.883], [8.452, 0.206, 18.24], [6.971, 9.167, 23.298], [9.269, 2.314, 18.009], [3.189, 2.171, 21.912], [5.717, 9.165, 21.715], [9.551, 3.92, 22.19], [0.423, 0.42, 23.665], [4.898, 7.429, 20.095], [8.439, 9.169, 21.904], [4.498, 3.984, 20.182], [4.724, 8.793, 17.808], [4.301, 7.423, 22.203], [1.988, 7.099, 19.112], [8.118, 7.418, 23.721], [2.863, 3.92, 23.725], [3.388, 1.18, 13.657], [5.675, 3.922, 23.673], [1.651, 3.794, 19.459], [8.116, 3.92, 23.717], [1.714, 9.169, 23.298], [9.627, 3.98, 20.031], [0.421, 7.42, 23.665], [3.829, 0.435, 16.173], [1.655, 0.385, 19.78], [5.576, 5.572, 19.554], [7.563, 8.861, 19.039], [0.442, 2.108, 19.46], [0.465, 5.664, 21.709], [9.045, 7.573, 16.418], [1.715, 5.668, 23.297], [6.97, 5.67, 23.298], [2.112, 9.25, 17.72], [4.374, 0.37, 19.987], [8.678, 4.429, 16.093], [9.552, 0.421, 22.192], [3.186, 9.173, 21.912], [2.862, 0.421, 23.727], [3.187, 5.672, 21.911], [0.462, 2.168, 21.71], [8.118, 0.419, 23.72], [4.303, 0.421, 22.204], [9.519, 0.58, 19.993], [8.811, 7.434, 18.378], [1.02, 8.96, 19.539], [5.655, 9.273, 19.515], [4.303, 3.922, 22.201], [4.306, 5.658, 17.986], [4.103, 3.997, 16.688], [7.413, 6.023, 18.717], [0.464, 9.165, 21.71], [8.435, 2.169, 21.904], [1.716, 2.17, 23.297], [2.861, 7.42, 23.726], [0.815, 5.512, 19.652], [5.972, 4.061, 16.115], [2.871, 0.646, 18.171], [1.283, 7.269, 16.149], [0.417, 8.627, 12.042], [4.134, 7.877, 15.391], [3.074, 5.493, 15.833], [1.273, 1.758, 17.627], [2.786, 3.152, 13.024], [0.337, 9.24, 16.108], [10.064, 5.621, 18.009], [4.987, 0.622, 12.456], [7.17, 4.32, 13.801], [10.104, 6.167, 15.676], [3.55, 6.218, 13.823], [7.699, 2.16, 15.489], [10.042, 9.184, 18.216], [7.976, 0.235, 14.796], [6.006, 10.192, 14.122], [9.389, 0.323, 16.385], [10.312, 2.065, 15.838]]}, "structure_after_r2SCAN": {"cell_angstrom": [10.5, 10.5, 29.0], "elements": "O O Si O O O O O O O Si O O O Si Si O O Si Si O O Si Si O O Si O Si Si O Si Si Si Si Si O Si Si O Si O Si O O O O O Si O O O O O O Si O O O O O O O Si O O Si O O O O O O Hf Hf Hf O O O Hf O O O O O Hf O O O Hf Hf Hf O O O Hf O O O O O Hf O O O O O O O Hf O O O O Hf O Hf O O Hf Hf O O O Hf O O O O O Hf O Hf Hf Hf Hf O Hf O O O Hf O Hf O Sc O O O O O Sc Lu O Lu O Sc Lu O O Sc O O Lu", "tags": "10100010110100101111011010000011100011111111101011110000100000100001011122112221211122111112122221211212212122121111121221112222222111121112222111111111111111111111", "positions_angstrom": [[8.242, 8.876, 10.073], [10.096, 2.97, 6.197], [1.28, 9.774, 11.345], [10.276, 7.886, 8.32], [8.275, 9.634, 7.676], [0.673, 5.413, 7.438], [8.313, 4.715, 10.531], [6.567, 9.819, 5.531], [1.307, 6.48, 9.91], [0.826, 0.67, 11.982], [7.968, 6.648, 6.546], [6.078, 2.258, 12.48], [10.433, 0.871, 7.741], [6.603, 4.826, 8.538], [7.165, 8.193, 11.09], [10.237, 1.318, 6.186], [4.47, 4.26, 13.413], [1.245, 0.54, 15.075], [2.718, 1.172, 14.996], [9.616, 8.128, 13.004], [8.426, 7.992, 5.69], [3.478, 2.272, 11.268], [5.877, 3.829, 12.648], [3.906, 7.888, 8.096], [4.166, 7.208, 12.054], [9.047, 0.356, 5.562], [1.273, 0.52, 8.572], [5.052, 3.951, 6.716], [8.095, 9.594, 6.064], [8.754, 8.41, 8.628], [5.829, 4.513, 11.169], [4.177, 8.464, 11.144], [3.11, 2.732, 9.772], [2.573, 0.771, 6.032], [4.541, 2.48, 7.167], [5.128, 10.182, 6.197], [2.963, 9.538, 11.593], [10.265, 1.828, 12.461], [7.24, 3.705, 15.141], [9.462, 9.281, 14.109], [6.838, 5.217, 10.122], [5.758, 9.138, 11.298], [1.708, 5.144, 10.726], [2.749, 4.312, 9.776], [2.248, 5.172, 12.249], [2.347, 10.496, 7.468], [6.925, 9.916, 16.381], [4.578, 6.407, 7.947], [9.527, 3.696, 10.231], [0.36, 4.309, 10.828], [6.659, 6.808, 10.453], [9.453, 2.309, 11.088], [7.896, 7.128, 8.115], [5.435, 1.147, 6.879], [3.135, 2.264, 6.371], [9.962, 4.317, 7.159], [9.232, 1.381, 13.591], [4.354, 2.448, 8.773], [2.32, 7.533, 7.857], [6.473, 6.124, 6.188], [8.878, 5.3, 6.435], [1.109, 0.936, 5.351], [4.061, 8.441, 9.566], [0.96, 6.769, 8.332], [9.624, 3.639, 8.606], [4.681, 8.892, 7.082], [5.628, 5.337, 7.339], [1.82, 1.892, 9.24], [3.78, 10.468, 5.273], [8.064, 8.03, 12.403], [0.703, 2.889, 13.289], [1.091, 9.905, 9.729], [5.527, 5.684, 21.463], [6.782, 2.182, 23.045], [8.352, 4.173, 18.084], [5.257, 2.235, 19.332], [8.25, 5.686, 21.65], [5.528, 2.183, 21.463], [5.49, 0.433, 23.42], [2.932, 7.281, 16.958], [5.488, 7.439, 23.419], [2.756, 2.798, 15.245], [4.002, 2.414, 17.777], [6.508, 0.753, 18.773], [0.235, 3.935, 23.411], [9.367, 7.434, 21.938], [10.022, 6.708, 13.627], [9.822, 7.383, 19.822], [6.591, 3.663, 18.848], [5.132, 9.482, 15.686], [8.281, 0.214, 18.009], [6.784, 9.181, 23.045], [9.113, 2.322, 17.794], [3.003, 2.185, 21.659], [5.531, 9.179, 21.461], [9.365, 3.934, 21.937], [0.236, 0.434, 23.412], [4.72, 7.436, 19.854], [8.252, 9.183, 21.651], [4.328, 4.001, 19.93], [4.567, 8.778, 17.598], [4.114, 7.437, 21.949], [1.818, 7.096, 18.895], [7.932, 7.432, 23.468], [2.677, 3.934, 23.471], [3.311, 1.149, 13.509], [5.489, 3.937, 23.42], [1.466, 3.806, 19.229], [7.93, 3.934, 23.463], [1.527, 9.183, 23.044], [9.447, 4.008, 19.791], [0.235, 7.434, 23.412], [3.716, 0.386, 16.01], [1.473, 0.402, 19.568], [5.423, 5.587, 19.322], [7.4, 8.87, 18.84], [0.266, 2.121, 19.219], [0.278, 5.678, 21.455], [8.894, 7.556, 16.189], [1.528, 5.682, 23.043], [6.784, 5.684, 23.044], [1.973, 9.263, 17.543], [4.196, 0.388, 19.741], [8.595, 4.38, 15.877], [9.366, 0.435, 21.939], [3.0, 9.187, 21.659], [2.676, 0.435, 23.474], [3.001, 5.686, 21.657], [0.275, 2.182, 21.457], [7.932, 0.433, 23.466], [4.116, 0.435, 21.95], [9.341, 0.58, 19.763], [8.63, 7.444, 18.135], [0.84, 8.976, 19.315], [5.496, 9.286, 19.284], [4.117, 3.937, 21.948], [4.167, 5.67, 17.756], [3.994, 4.002, 16.482], [7.245, 6.027, 18.458], [0.277, 9.18, 21.457], [8.248, 2.184, 21.65], [1.529, 2.184, 23.043], [2.675, 7.434, 23.472], [0.633, 5.521, 19.414], [5.887, 4.121, 15.972], [2.725, 0.652, 17.99], [1.153, 7.294, 15.964], [0.333, 8.59, 11.935], [4.023, 7.836, 15.209], [2.862, 5.446, 15.668], [1.126, 1.77, 17.412], [2.686, 3.136, 12.98], [0.22, 9.261, 15.926], [9.898, 5.634, 17.769], [4.909, 0.65, 12.281], [7.082, 4.344, 13.642], [10.004, 6.146, 15.515], [3.477, 6.201, 13.728], [7.498, 2.141, 15.31], [9.876, 9.188, 17.988], [7.849, 0.215, 14.62], [5.885, 10.193, 13.949], [9.248, 0.345, 16.18], [10.186, 2.093, 15.628]]}, "run_times": ["melt and quench of 2 cells with the learned potential PET-MAD, 64 runs (164 atoms): 2,068 to 5,318 s each on 4 vCPUs (AMD EPYC, Intel Xeon).", "r²SCAN relaxation, 128 runs (164 atoms): 130 to 958 s each on 16 vCPUs (AMD EPYC, Intel Xeon).", "HSE06 single point, 4 runs (164 atoms): 495 to 709 s each on 16 vCPUs (AMD EPYC)."]}